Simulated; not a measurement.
{"step": "cyclo[CH2CH2CH2CH2CH2CH2]* → cyclo[CH2CH2CH2CH2CH2CH]* + H*", "face": "Rh(111)", "about": "Part of a network of reactions for the thermal atomic layer deposition of Rh on itself. The slab was cut from the crystal at rev-vdW-DF2's lattice (a = 3.811 Å), and is 6.6 Å thick, with its lowest 50% of atoms held. In rev-vdW-DF2's tests of this slab with Cl, CO and an adatom, a finer k-mesh than the energies' moved an energy of adsorption by up to 0.01 eV (0.6%), a wider cell (where the site was the same) by 0.04 eV (2.1%), and more held layers by 0.06 eV (3.0%), where the percentages are of those energies' mean size. The clean slab has no moment in rev-vdW-DF2, but r²SCAN+rVV10 has a magnetic state that is 3 meV an atom lower, which isn't used.", "method": "Plane-wave PAW DFT in our DFT code. rev-vdW-DF2 made the structures and vibrations, from starts that learned potentials proposed, and r²SCAN+rVV10, optB88-vdW and RPBE are single points on those structures. optB88-vdW is close kin to rev-vdW-DF2, so their agreement shows little, and RPBE has no dispersion, so it binds large fragments too weakly. A star marks what is adsorbed. Each fragment is alone in its cell on a clean face, where a film that grows is crowded and rough. Energies are electronic, with no zero-point energy unless they say so. The slab is Rh64, with its lowest 32 atoms held, in a cell of 1.01 nm² by 25 Å, with a dipole correction. Its k-mesh is 2×2 shifted for structures and 3×3 shifted for energies, which are extrapolated from a Gaussian smearing of 0.2 eV. Each energy had a search for lower electronic states. rev-vdW-DF2's also tested for a magnet, and the other methods have spin only where it found one. Wavenumbers are with the slab held still, so by the reduced mass the stretch of a bond to one of its atoms is too low, by up to about half where that atom is much the lighter. Reactants and products are each at their lowest found, and apart, from runs that aren't among those timed here. Free molecules and solids were relaxed in rev-vdW-DF2 too, in cells and meshes of their own, and each method has one cutoff for them and the slab. Atoms count as bonded within 1.22 times the sum of their covalent radii plus 0.1 Å, and hollows of different stacking aren't told apart.", "search": "The learned potential PET-MAD began 18 scans and 40 guesses with the bonds half made, and refined the lowest, which it also tried at 24 other places. Another learned potential climbed from 32 copies of the lowest tops. DFT tried 3 of the lowest paths, and a lower one may exist. Moves between sites and conformers are taken to be faster than the step. One calculator jumped between all these structures, which is the likely cause of any warning on its trajectory's energy.", "known_errors": ["Against 15 barriers of small molecules on Ru, Rh, Ir and NiAl, derived from measurements (three are those of functionals that match molecular beams, one of them RPBE), the mean absolute error was 0.41 eV (46% of the mean size) in rev-vdW-DF2, 0.50 (55%) in r²SCAN+rVV10, 0.35 (39%) in optB88-vdW and 0.16 (18%) in RPBE. On average rev-vdW-DF2 put the 7 from the gas 0.56 eV (77%) too low, the 5 splittings on the surface 0.29 eV (31%) too low and the 3 recombinations 0.28 eV (22%) too high. In rev-vdW-DF2, 29 differences between them of over 0.2 eV (0.87 on average) were 58% off, and 86% had the right sign. So rev-vdW-DF2 missed our pass mark (0.2 eV and 25%, with differences under 50% off and 85% right in sign). RPBE met it. Trends between faces are barely tested. No measured case had a halogen, a precursor or a large ligand, or was on Mo or a silicide.", "A random 162 steps were searched again on PET-MAD alone, about three times as hard and from another seed. In rev-vdW-DF2 its top was over 0.1 eV lower (about 14% of a typical barrier) in 24, and that much higher in 11. Only 10 of the lower ones were converged saddles that lead to the products, and those were at most 0.5 eV lower.", "As a test of the program alone, VASP made r²SCAN+rVV10 single points on the same structures for 1099 steps of smaller fragments without spin. Its barriers differed from our DFT code's by a mean 0.004 eV (0.6% of their mean size), and by at most 0.03."], "outcome": "The top is a saddle that was converged on DFT's forces, with a negative curvature along its mode. DFT relaxations from its two sides gave the structures before and after it. Those could stop at 0.05 eV/Å, so either may be a shelf and no true minimum.", "top_above_the_reactants_eV": {"rev-vdW-DF2": 0.64, "r²SCAN+rVV10": 0.62, "optB88-vdW": 0.74, "RPBE": 0.89, "range": "0.27 eV, 37% of their mean size (0.12 eV without RPBE)"}, "top_above_the_free_molecule_eV": {"rev-vdW-DF2": -0.09, "r²SCAN+rVV10": -0.32, "optB88-vdW": -0.09, "RPBE": 1.27, "range": "1.59 eV, 359% of their mean size (0.23 eV without RPBE)", "signs": "differ, but only by RPBE's"}, "reaction_energy_eV": {"rev-vdW-DF2": 0.04, "r²SCAN+rVV10": -0.07, "optB88-vdW": 0.13, "RPBE": 0.44, "range": "0.51 eV, 300% of their mean size (0.20 eV without RPBE)", "signs": "differ"}, "rates": {"about": "By transition-state theory, at kT/h over the highest in free energy of the top and the two sides, with no tunnelling, diffusion or count of equivalent paths. Where two fragments meet, a constant is per site, and is to be multiplied by both coverages. The adsorbate's atoms vibrate harmonically on a rigid slab, with imaginary modes and those under 50 cm⁻¹ raised to that, which understates the entropy of what is loosely bound.", "°C": [200, 300, 400], "forward": {"rev-vdW-DF2_zero_point_change_to_the_top_eV": -0.13, "rev-vdW-DF2_prefactor_over_the_top_at_300_°C_per_s": "3.5e+12", "log10_rate_constant_per_s": {"rev-vdW-DF2": [7.1, 8.1, 8.8], "r²SCAN+rVV10": [7.3, 8.3, 9.0], "optB88-vdW": [6.0, 7.2, 8.0], "RPBE": [4.4, 5.9, 6.9], "range": [2.9, 2.4, 2.1], "range_without_RPBE": [1.3, 1.1, 1.0]}}, "backward": {"rev-vdW-DF2_zero_point_change_to_the_top_eV": 0.02, "rev-vdW-DF2_prefactor_over_the_top_at_300_°C_per_s": "2.9e+13", "log10_rate_constant_per_s": {"rev-vdW-DF2": [6.7, 8.0, 8.8], "r²SCAN+rVV10": [5.8, 7.2, 8.2], "optB88-vdW": [6.6, 7.9, 8.8], "RPBE": [8.3, 9.3, 10.0], "range": [2.5, 2.1, 1.8], "range_without_RPBE": [0.9, 0.8, 0.6]}}, "from_the_gas": {"about": "Of an ideal gas that is trapped at every collision, and then either leaves or takes this step, on 15 sites a nm².", "collisions_per_site_and_s_at_10_Pa": [8800.0, 8000.0, 7400.0], "log10_chance_per_collision": {"rev-vdW-DF2": [-0.6, -0.8, -1.0], "r²SCAN+rVV10": [0.0, 0.0, -0.1], "optB88-vdW": [-0.6, -0.9, -1.0], "RPBE": [-14.9, -12.7, -11.1], "range": [14.9, 12.7, 11.0], "range_without_RPBE": [0.6, 0.9, 0.9]}}}, "in_rev-vdW-DF2": {"apart": {"cyclo[CH2CH2CH2CH2CH2CH2]*": "no bond to the slab", "cyclo[CH2CH2CH2CH2CH2CH]*": "C to 1 Rh", "H*": "H to 3 Rh"}, "along_the_path": {"before": {"eV_against_the_top_on_the_structures_mesh": -0.61, "parting_C10–H12_Å": 1.13, "bonded": "no bond to the slab"}, "top": {"eV_against_the_top_on_the_structures_mesh": 0.0, "parting_C10–H12_Å": 1.61, "bonded": "C to 1 Rh; H to 1 Rh"}, "after": {"eV_against_the_top_on_the_structures_mesh": -0.35, "parting_C10–H12_Å": 2.43, "bonded": "C to 1 Rh; H to 3 Rh"}}, "at_the_top": {"bonds_to_the_slab_Å": {"C10–Rh(s)": [2.28], "H12–Rh(s)": [1.63]}, "own_bonds_Å": {"C1–C4": 1.53, "C4–C7": 1.53, "C7–C10": 1.52, "C10–C13": 1.52, "C1–C16": 1.53, "C13–C16": 1.53}, "bader_charge_e": 0.03, "bader_charges_e": {"C1": 0.05, "C4": 0.03, "C7": 0.04, "C10": -0.11, "C13": 0.04, "C16": 0.03}, "work_function_eV": {"clean": 5.43, "with_it": 4.53}, "d_band_centre_of_the_bonded_atoms_when_clean_eV": -1.77, "largest_move_of_a_slab_atom_Å": 0.14, "wavenumbers_cm-1": "868i 42 49 73 94 104 201 284 312 410 422 453 464 595 748 780 814 840 852 884 918 1003 1015 1023 1058 1081 1082 1108 1198 1231 1234 1256 1294 1298 1305 1330 1331 1388 1396 1401 1406 1433 1814 2721 2730 2848 2852 2885 2889 2906 2921 2963 2965 2967", "structure_Å": "C1 0.00 0.00 4.08; H2 -0.95 0.55 4.17; H3 0.34 -0.21 5.11; C4 -0.23 -1.33 3.36; H5 -0.73 -1.13 2.38; H6 -0.93 -1.97 3.91; C7 1.08 -2.08 3.10; H8 0.90 -3.00 2.52; H9 1.51 -2.40 4.07; C10 2.13 -1.21 2.41; H11 3.08 -1.76 2.31; H12 1.16 -0.62 1.28; C13 2.35 0.12 3.12; H14 2.84 -0.10 4.09; H15 3.06 0.75 2.55; C16 1.04 0.87 3.37; H17 1.24 1.79 3.95; H18 0.63 1.22 2.39; Rh(s) 2.15 -1.23 0.13"}}, "notes": ["In RPBE the reactant lies above the free molecule at this structure, so that method's rates here mean little.", "No barrier was sought between the gas and its adsorbed state."], "run_times": ["a search for a fragment's poses with the learned potential PET-MAD (82 atoms): 973 s on 16 vCPUs (AMD EPYC).", "a search for a step's saddles with the learned potential PET-MAD (82 atoms): 558 s on 16 vCPUs (AMD EPYC).", "rev-vdW-DF2 search for a saddle and its ends in our DFT code, with the learned potential PET-MAD choosing the steps (82 atoms): 972 s on 16 vCPUs (AMD EPYC).", "rev-vdW-DF2 relaxation of a slab in our DFT code (64 atoms): 27 s on 16 vCPUs (AMD EPYC).", "rev-vdW-DF2 single point on a slab in our DFT code, with a search for lower electronic states, 3 runs (64 to 82 atoms): 18 to 367 s each on 16 vCPUs (AMD EPYC).", "r²SCAN+rVV10 single point on a slab in our DFT code, with a search for lower electronic states, 2 runs (64 to 82 atoms): 101 to 226 s each on 16 vCPUs (AMD EPYC).", "optB88-vdW single point on a slab in our DFT code, with a search for lower electronic states, 2 runs (64 to 82 atoms): 40 to 90 s each on 16 vCPUs (AMD EPYC).", "RPBE single point on a slab in our DFT code, with a search for lower electronic states, 2 runs (64 to 82 atoms): 29 to 69 s each on 16 vCPUs (AMD EPYC).", "searches for saddles and their ends with a learned potential, and not DFT (82 atoms): 9 s on one shared H100.", "rev-vdW-DF2 force constants of an adsorbate by finite differences in our DFT code, 3 runs (82 atoms): 606 to 760 s each on 16 vCPUs (AMD EPYC)."]}